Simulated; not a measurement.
{"formula": "TaN", "space_group": "Fm-3m", "property": "plasma frequency and Fermi velocity", "method": {"name": "r²SCAN", "program": "The DFT code and BoltzTraP2 26.3.1", "known_error": "In our tests on 28 metals, its plasma frequencies missed the measured ones by 13% in the median and were mostly too high, most of all in the magnets Fe and FeSn, at 1.7 and 2.6 times the measured."}, "notes": ["BoltzTraP2 interpolated the bands from 680 irreducible k-points. The sums over the Fermi surface are at 300 K, without spin–orbit coupling. The plasma frequency is Drude's, unscreened. All electrons are taken to have one mean free path λ, which isn't calculated. Correlations that make electrons heavier are left out."], "structure": {"cell": {"a": 4.396}, "sites": [["Ta", "4a", 0, 0, 0], ["N", "4b", 0.5, 0.5, 0.5]], "relaxed_in": "r²SCAN", "starting_structure": "a calculated one from the Materials Project"}, "values": {"plasma_frequency_eV": 10.62, "rms_fermi_velocity_1e5_m_per_s": 10.9, "resistivity_times_mean_free_path_1e-16_ohm_m2": 4.91}, "ground_state": {"method": "r²SCAN", "program": "dft", "energy_above_hull_meV_per_atom": 397, "magnetic_order": "none"}, "notes_on_the_results": {"notes": ["The remaining notes are on the crystal's structure and ground state.", "The crystal lies 397 meV per atom above another structure of this formula, a measured one (COD 2106407) in space group P-62m."]}, "run_times": {"this_property": ["r²SCAN single point with band energies, 5 runs (2 atoms, 2,000 k-points): from 2 s (bands at 120 k-points) to 3 s (bands at 286 k-points) on 4 vCPUs (AMD EPYC), summing to 11 s.", "BoltzTraP2, band interpolation and Boltzmann transport, 3 runs (2 atoms, 5 bands): from 9 s (120 irreducible k-points) to 15 s (680 irreducible k-points) on 4 vCPUs (Intel Xeon), summing to 37 s.", "Together these used 3.2 vCPU-minutes."]}}